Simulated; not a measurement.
{"formula": "Rb3AmV2O8", "space_group": "P-3m1", "property": "magnetic ground state among collinear orders", "method": {"name": "r²SCAN", "program": "dft", "known_error": "On compounds of Ce, Yb and the actinides in our tests, it told rightly whether a magnet has a net moment or is an antiferromagnet in 29 of 41, and gave moments to 30 of 43 that have no magnetic order."}, "notes": ["The moments are spins alone, and a site's is that within a sphere whose radius is about 0.4 of its atom's shortest bond.", "The values with spin–orbit coupling rest on a further run, with no atom moved and the spins started along c. All the others leave it out.", "Nearly all the compounds of Am from which the hull is built are copies of like elements' compounds, so a missing competing phase is likelier than usual.", "A partly filled 5f shell has several states in r²SCAN, and a calculation can end in one that is up to 0.1 eV per atom above the lowest, with another gap and another ranking of the magnetic orders. In our tests against measurement, r²SCAN bound trivalent americium too weakly, by about 0.8 eV for each Am atom, and tetravalent by 0.4. So it can make americium divalent where it really isn't.", "The moments on americium are the spins alone, without the orbital moment. In trivalent americium, the usual kind, the orbital moment cancels the spin, so americium may really have no moment.", "r²SCAN puts the filled 5f levels of americium too high and the empty ones too low, so the real gap may be much wider than r²SCAN's, as it was by 1.5 to 2 eV in our tests of three dioxides.", "The ground state's two gaps alone don't show whether spin–orbit coupling has inverted the bands.", "With spin–orbit coupling a gap in r²SCAN is usually too narrow, unless the bands are inverted, so it needn't be nearer the real one than the gap without."], "caution": "Some of these results are doubtful; see the notes after them.", "structure": {"cell": {"a": 6.099, "c": 7.861}, "sites": [["Rb", "1a", 0, 0, 0], ["Rb", "2d", "1/3", "2/3", 0.3046], ["Am", "1b", 0, 0, 0.5], ["V", "2d", "1/3", "2/3", 0.7494], ["O", "2d", "1/3", "2/3", 0.959], ["O", "6i", 0.1787, 0.8213, 0.6734]], "relaxed_in": "r²SCAN", "starting_structure": "a guess, made by putting other elements into another crystal's structure, with its cell estimated from like compounds, by learned potentials and a fit to DFT's volumes"}, "values": {"magnetic_order": "ferromagnetic", "kind_of_order_is_decided_in_this_method": false, "net_moment_μB_per_formula_unit": 6.0, "magnetisation_T": 0.28, "site_moments_μB": {"Am": 5.37, "V": 0.04}, "with_spin_orbit": {"sizes_of_spin_moments_μB": {"Am": 5.17}, "net_spin_moment_μB_per_formula_unit": 5.82}, "without_it_on_the_same_k_points": {"sizes_of_spin_moments_μB": {"Am": 5.37}, "net_spin_moment_μB_per_formula_unit": 6.0}}, "ground_state": {"method": "r²SCAN", "program": "dft", "energy_above_hull_meV_per_atom": 0}, "notes_on_the_results": {"notes": ["By their coarse meshes of k-points, the list's energies can be several meV off.", "The magnetic order is undecided, since the lowest states are too close to rank with confidence. One of them has opposed spins and no net moment, and the values are for another.", "This is the lowest state found from five collinear starts. The list's distances and energies, per Am, are from rougher runs with fewer k-points, on the structure relaxed from parallel spins. With the full k-points, and relaxed only where that promised a gain, the best other state lies within 0.1 meV per Am of it. The list leaves out further states, from +20 up."]}}